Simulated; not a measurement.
{"material": "amorphous Sn₅₃Ga₃₇In₁₀ oxide", "family": "amorphous oxide semiconductors", "design": {"base": "Sn", "second": "In", "second_percent": 10, "third": "Ga", "third_percent": 37, "fourth": null, "fourth_percent": 0}, "nominal_atomic_percent": {"Ga": 13.38, "In": 3.62, "O": 63.83, "Sn": 19.17}, "method": "One cell of this glass, which learned potentials quenched from the melt and DFT then relaxed. One cell's values scatter about the glass's. Springs kept the hot anions from pairing. So fast a quench leaves more disorder than a real glass has, and the composition may really crystallise or unmix. VASP then calculated the cells in r²SCAN+rVV10 at one k-point, without spin. A cell counts as relaxed if no force is over 0.15 eV/Å. A learned potential proposes how the ions follow a strain or a field, and directions in which it slides are pinned. That can leave one cell's modulus a fifth too high. The moduli are Voigt's averages, an upper bound. Neighbours are counted within 1.32 times the cation's usual distance to its three nearest anions, and their means are over the cations. The mean bond length averages each kind of bond's median. The formation energy is from the elements' crystals and molecules, whose runs had their own cutoff and k-meshes, with no correction. The electrons' responses are plain r²SCAN's. ε∞ is from our DFT code, by perturbation theory on a 3×3×3 mesh, with the cells as VASP had relaxed them. The ions' part of κ is VASP's, with Born charges from a finite field at one k-point. The spectrum is VASP's, of independent electrons on a 3×3×3 mesh, with the empty bands raised by HSE06's shift. Tauc's line is fitted where α is 30,000 to 200,000 per cm, and no gap is given where it ends well below the cells' lowest transitions. The index is at 633 nm, from our DFT code's ε∞, with that spectrum's dispersion.", "check_against_measurements": {"summary": "Against measurements on dense films and bulk glasses of oxides and oxynitrides, this method's mean error, and its root-mean-square error in a change, were: density 1% low and 5% (45 cases); Young's modulus 18% low and 21% (29 cases); index 1% high and 3% (34 cases); dielectric constant κ 3% low and 37% (76 cases); Tauc gap 13% low and 23% (31 cases, and 1 with no value). Over amorphous materials of all sorts, they were 1% high and 2% for 50 bond lengths, and 1% high and 13% for 53 coordination numbers. No formation energy or thermal conductivity was compared. Those cases had ε∞ from VASP's finite field at one k-point, so the index and κ with our DFT code's ε∞ haven't been compared with measurements.", "properties": {"density": {"bar": "met", "least_change_taken_as_resolved": "12%"}, "Young's modulus": {"bar": "missed, with an error in a change of 21% (23% among films), against a bar of 11% and 64% for predicting no change", "least_change_taken_as_resolved": "26%"}, "refractive index": {"bar": "missed, with an error in a change of 4.1% among films, against a bar of 3.5% and 19% for predicting no change", "least_change_taken_as_resolved": "7%"}, "dielectric constant κ": {"bar": "missed, with an error in a change of 37% (45% among films), against a bar of 15% and 90% for predicting no change", "least_change_taken_as_resolved": "57%"}, "mean bond length": {"bar": "missed, with an error in a change of 2.7% among films, against a bar of 2% and 22% for predicting no change", "least_change_taken_as_resolved": "4%"}, "mean coordination number": {"bar": "missed, with an error in a change of 13% (15% among films), against a bar of 10% and 69% for predicting no change", "least_change_taken_as_resolved": "17%"}}}, "atoms_in_the_cell": {"Ga": 14, "In": 4, "O": 65, "Sn": 19}, "density_g_per_cm3": 6.414, "youngs_modulus_gpa": 154.605, "mean_coordination": 5.568, "mean_bond_length_angstrom": 2.03, "formation_energy_ev_per_atom": -1.861, "static_dielectric_constant": 14.439, "refractive_index": 2.089, "bulk_modulus_gpa": 132.076, "shear_modulus_gpa": 59.24, "electronic_dielectric_constant": 4.181, "hse06_gap_between_levels_at_gamma_ev": 2.57, "failures": [], "structure_from_the_learned_potential": {"cubic_cell_side_angstrom": 10.719, "positions_angstrom": {"Ga": [[5.261, 5.708, 6.826], [1.272, 1.768, 5.416], [2.059, 9.799, 3.262], [1.377, 6.137, 5.281], [7.227, 4.736, 9.151], [2.102, 6.288, 8.134], [7.824, 10.329, 6.61], [8.916, 0.127, 4.04], [4.437, 6.851, 10.359], [3.777, 0.504, 6.706], [0.605, 4.056, 2.774], [9.673, 3.387, 0.114], [5.103, 8.627, 2.229], [4.12, 8.258, 5.647]], "In": [[10.18, 7.061, 9.589], [3.984, 3.208, 8.03], [3.603, 3.382, 3.627], [5.39, 3.852, 0.85]], "O": [[9.965, 9.37, 2.99], [3.54, 2.639, 1.526], [0.261, 5.555, 3.863], [2.966, 7.465, 9.35], [2.281, 7.852, 5.77], [4.753, 1.264, 8.114], [10.529, 3.152, 9.095], [6.977, 1.395, 6.744], [7.207, 10.323, 4.698], [9.632, 3.818, 2.041], [6.753, 3.953, 4.162], [8.106, 8.349, 6.843], [7.229, 4.834, 1.874], [8.111, 3.445, 7.937], [4.511, 10.07, 5.493], [3.845, 10.014, 2.897], [4.682, 5.019, 2.662], [1.165, 5.161, 6.823], [2.928, 5.374, 4.514], [4.739, 1.941, 4.504], [1.003, 5.564, 9.544], [6.559, 7.412, 2.086], [8.591, 9.871, 0.321], [0.833, 7.9, 7.973], [8.99, 0.977, 2.339], [10.69, 2.302, 6.652], [0.837, 3.019, 0.877], [6.826, 5.987, 7.887], [6.5, 2.19, 1.909], [5.465, 8.415, 9.9], [6.159, 5.866, 10.434], [6.427, 9.886, 7.931], [2.638, 2.725, 9.625], [8.399, 2.06, 10.527], [6.207, 10.156, 2.186], [8.534, 2.07, 4.572], [4.601, 7.6, 3.892], [0.533, 8.692, 10.59], [6.473, 6.243, 5.439], [8.401, 6.742, 3.918], [8.188, 7.615, 9.79], [3.879, 7.578, 1.293], [6.143, 0.671, 10.22], [1.594, 7.956, 3.056], [8.743, 4.957, 10.27], [1.497, 10.577, 4.925], [9.698, 6.902, 1.282], [3.16, 10.455, 10.408], [3.88, 5.062, 10.599], [3.389, 9.75, 7.858], [2.754, 1.988, 6.489], [0.907, 10.446, 7.758], [1.506, 2.824, 3.895], [3.647, 5.257, 7.775], [0.524, 0.649, 10.258], [1.333, 0.18, 1.935], [10.467, 7.501, 5.336], [9.617, 10.329, 5.725], [4.975, 7.561, 7.081], [5.519, 3.853, 6.641], [5.994, 3.333, 9.514], [9.483, 6.085, 7.764], [8.725, 0.427, 8.293], [8.927, 4.553, 5.745], [1.86, 5.188, 1.849]], "Sn": [[7.445, 0.58, 1.016], [8.515, 6.582, 5.963], [10.36, 10.114, 1.068], [6.435, 5.917, 3.498], [1.907, 9.224, 9.211], [10.139, 4.226, 7.383], [6.782, 7.959, 8.354], [2.245, 1.404, 0.507], [5.432, 0.249, 3.895], [8.03, 3.063, 2.891], [7.801, 6.501, 0.746], [10.201, 7.339, 3.178], [3.117, 6.488, 2.82], [4.852, 10.238, 9.222], [10.507, 1.231, 8.441], [2.071, 4.373, 10.713], [7.166, 1.728, 8.777], [7.328, 3.186, 5.928], [0.56, 9.14, 6.21]]}}, "structure_relaxed_by_dft": {"cubic_cell_side_angstrom": 10.699, "positions_angstrom": {"Ga": [[5.249, 5.695, 6.81], [1.266, 1.759, 5.416], [2.065, 9.777, 3.263], [1.365, 6.127, 5.265], [7.213, 4.717, 9.129], [2.093, 6.292, 8.101], [7.817, 10.302, 6.583], [8.923, 0.117, 4.016], [4.425, 6.834, 10.334], [3.803, 0.526, 6.669], [0.613, 4.03, 2.761], [9.65, 3.378, 0.123], [5.092, 8.62, 2.205], [4.118, 8.247, 5.647]], "In": [[10.155, 7.067, 9.575], [3.972, 3.209, 8.026], [3.614, 3.38, 3.664], [5.358, 3.82, 0.853]], "O": [[9.957, 9.351, 2.995], [3.561, 2.604, 1.566], [0.259, 5.54, 3.842], [2.96, 7.465, 9.326], [2.279, 7.827, 5.789], [4.764, 1.274, 8.109], [10.523, 3.158, 9.089], [6.953, 1.379, 6.701], [7.211, 10.29, 4.67], [9.605, 3.825, 2.037], [6.719, 3.949, 4.151], [8.091, 8.335, 6.831], [7.205, 4.818, 1.855], [8.097, 3.415, 7.919], [4.535, 10.05, 5.469], [3.851, 10.016, 2.874], [4.673, 5.013, 2.651], [1.159, 5.138, 6.804], [2.932, 5.359, 4.513], [4.737, 1.923, 4.539], [0.988, 5.566, 9.519], [6.547, 7.399, 2.07], [8.578, 9.827, 0.321], [0.813, 7.894, 7.963], [9.014, 0.97, 2.304], [10.655, 2.293, 6.643], [0.841, 3.011, 0.895], [6.832, 5.973, 7.853], [6.483, 2.16, 1.928], [5.456, 8.413, 9.904], [6.14, 5.866, 10.392], [6.404, 9.877, 7.911], [2.638, 2.707, 9.627], [8.368, 2.054, 10.498], [6.224, 10.129, 2.177], [8.522, 2.062, 4.54], [4.59, 7.587, 3.882], [0.541, 8.684, 10.588], [6.448, 6.245, 5.419], [8.376, 6.719, 3.907], [8.164, 7.611, 9.762], [3.859, 7.565, 1.285], [6.123, 0.658, 10.211], [1.592, 7.936, 3.064], [8.729, 4.955, 10.248], [1.518, 10.552, 4.933], [9.674, 6.896, 1.271], [3.151, 10.44, 10.398], [3.868, 5.038, 10.572], [3.378, 9.749, 7.83], [2.751, 2.01, 6.491], [0.897, 10.437, 7.761], [1.513, 2.807, 3.89], [3.638, 5.256, 7.758], [0.512, 0.668, 10.258], [1.337, 0.189, 1.948], [10.439, 7.487, 5.328], [9.616, 10.317, 5.717], [4.972, 7.556, 7.095], [5.51, 3.836, 6.634], [5.969, 3.32, 9.504], [9.469, 6.071, 7.753], [8.692, 0.416, 8.283], [8.908, 4.54, 5.728], [1.864, 5.179, 1.837]], "Sn": [[7.441, 0.572, 1.002], [8.492, 6.565, 5.959], [10.343, 10.114, 1.071], [6.413, 5.914, 3.481], [1.9, 9.22, 9.197], [10.118, 4.215, 7.374], [6.756, 7.95, 8.339], [2.252, 1.404, 0.532], [5.445, 0.255, 3.873], [8.004, 3.068, 2.878], [7.778, 6.492, 0.732], [10.172, 7.321, 3.169], [3.107, 6.475, 2.811], [4.831, 10.217, 9.207], [10.467, 1.234, 8.441], [2.049, 4.373, 10.676], [7.11, 1.705, 8.739], [7.313, 3.172, 5.908], [0.56, 9.127, 6.206]]}}, "run_times": ["r²SCAN response to a field in our DFT code, 4 runs (97 to 102 atoms): 26 to 35 s each on one H100."]}